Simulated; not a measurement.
{"formula": "TaCl4", "space_group": "C2/m", "property": "relaxed structure and ground state", "method": {"name": "r²SCAN", "program": "VASP 6.6.1", "in_general": "The crystal is relaxed with density functional theory in VASP, a plane-wave PAW code, using r²SCAN, a meta-GGA functional, with spin. DFT starts from a learned potential's guess (PET-MAD or PET-OMat) where that lies near the starting structure, and from the starting structure too where the guess goes far. A few collinear magnetic orders are tried wherever a moment survives, and the relaxation keeps the starting symmetry unless such an order lowers it. All this is at 0 K, for perfectly ordered crystals, without zero-point energy, spin–orbit coupling, a Hubbard U or long-range dispersion forces. VASP gives the energies, forces and stresses, and our own optimiser moves the atoms and the cell, with the stress corrected for the finite cutoff."}, "values": {"volume_Å3_per_atom": 26.14, "density_g_per_cm3": 4.1, "formation_energy_eV_per_atom": -1.559, "cohesive_energy_eV_per_atom": 4.16, "band_gap_eV": 1.44, "least_direct_gap_eV": 1.46, "magnetic_order": "none"}, "structure": {"cell": {"a": 12.223, "b": 6.782, "c": 8.395, "beta": 131.31}, "sites": [["Ta", "4g", 0, 0.2184, 0], ["Cl", "4i", 0.2079, 0, 0.1767], ["Cl", "4i", 0.3202, 0, 0.8471], ["Cl", "8j", 0.0253, 0.2445, 0.2967]], "relaxed_in": "r²SCAN", "starting_structure": "a measured one from the Crystallography Open Database", "before_relaxation": {"space_group": "C2/m", "cell": {"a": 11.898, "b": 6.775, "c": 8.145, "beta": 131.53}, "sites": [["Ta", "4g", 0, 0.2203, 0], ["Cl", "4i", 0.2129, 0, 0.1855], ["Cl", "4i", 0.3129, 0, 0.8363], ["Cl", "8j", 0.023, 0.2438, 0.3017]]}}, "measured": ["Measured at an unlisted temperature: a = 11.898 Å, b = 6.775 Å, c = 8.145 Å and β = 131.53° (Zeitschrift für Kristallographie 211, 818, 1996; COD 8103875). The relaxed volume is 6.3% larger. In the measured cell, the relaxed fractional coordinates put every atom within 0.08 Å of its measured place."], "notes_on_the_results": {"notes": ["Relaxed TaCl₄: space group C2/m, 10 atoms in the primitive cell, 26.14 Å³ per atom, 4.10 g/cm³", "Neighbours: Ta has 6 Cl (2 at 2.30, 2 at 2.42 and 2 at 2.53 Å) and 1 Ta at 2.96 Å [TaCl₆ octahedron, angles 82 to 105°]. Cl1 has 2 Ta at 2.42 Å (75° apart). Cl2 has 2 Ta at 2.53 Å (98° apart). Cl3 has 1 Ta at 2.30 Å.", "The strongest bonds, judged by their lengths, form chains, and the shortest contact between those is Cl–Cl at 3.73 Å.", "Formation energy: −1.559 eV per atom, from bcc Ta (space group Im-3m) and Cl₂ molecules.", "Cohesive energy: 4.16 eV per atom, from free atoms. The elements' own are Ta 7.90, Cl 1.28. These all leave out spin–orbit coupling, which usually lowers a free atom's energy more than a bound one's, and so would probably lower the crystal's cohesive energy by up to about 0.12 eV per atom.", "Magnetism: no moments survive from a start with parallel spins.", "Band gap (r²SCAN): 1.44 eV, indirect, from a point near k = (0.44, 0.11, −0.67) to Γ. The least direct gap is 1.46 eV, at Γ. Here k is in the reciprocal axes of the conventional cell."]}, "run_times": {"this_calculation": ["VASP, r²SCAN single point (10 atoms, 24 k-points, spin-polarised, light settings): 2.4 min on 4 vCPUs (AMD EPYC).", "The learned potential PET-OMat, finite-difference Hessian to precondition DFT's relaxation, 2 runs (10 atoms): 7 to 8 s each on 4 vCPUs.", "VASP, r²SCAN relaxation, 2 runs (10 atoms): 2.5 min (24 k-points, 5 steps) and 3.0 min (100 k-points, 3 steps) on 16 vCPUs.", "VASP, r²SCAN single point with band energies (10 atoms, 45 k-points, bands at 89 k-points): 2.5 min on 16 vCPUs (AMD EPYC).", "Together these used 2.3 vCPU-hours."]}}